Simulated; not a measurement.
{"step": "CH2* → CH* + H*", "face": "CoSi₂(111)", "about": "Part of a network of reactions for the thermal atomic layer deposition of CoSi2 on itself. The slab was cut from the crystal at rev-vdW-DF2's lattice (a = 5.349 Å), and is 10.7 Å thick, with its lowest 50% of atoms held and Si outermost. In rev-vdW-DF2 it had the lowest surface energy of 18 endings of 9 low-index faces that aren't polar, each in its smallest cell, at chemical potentials midway between those of the film's equilibria with its two neighbouring solids. In rev-vdW-DF2's tests of this slab with Cl, CO and an adatom, a finer k-mesh than the energies' moved an energy of adsorption by up to 0.02 eV (1.6%), a wider cell (where the site was the same) by 0.01 eV (1.2%), and more held layers by 0.09 eV (7.5%), where the percentages are of those energies' mean size.", "method": "Plane-wave PAW DFT in our DFT code. rev-vdW-DF2 made the structures and vibrations, from starts that learned potentials proposed, and r²SCAN+rVV10, optB88-vdW and RPBE are single points on those structures. optB88-vdW is close kin to rev-vdW-DF2, so their agreement shows little, and RPBE has no dispersion, so it binds large fragments too weakly. A star marks what is adsorbed. Each fragment is alone in its cell on a clean face, where a film that grows is crowded and rough. Energies are electronic, with no zero-point energy unless they say so. The slab is Co36Si72, with its lowest 54 atoms held, in a cell of 1.12 nm² by 25 Å, with a dipole correction. Its k-mesh is 2×2 shifted for structures and 3×3 shifted for energies, which are extrapolated from a Gaussian smearing of 0.2 eV. Each energy had a search for lower electronic states. rev-vdW-DF2's also tested for a magnet, and the other methods have spin only where it found one. Wavenumbers are with the slab held still, so by the reduced mass the stretch of a bond to one of its atoms is too low, by up to about half where that atom is much the lighter. Reactants and products are each at their lowest found, and apart, from runs that aren't among those timed here. Atoms count as bonded within 1.22 times the sum of their covalent radii plus 0.1 Å, and hollows of different stacking aren't told apart.", "search": "The learned potential PET-MAD began 18 scans and 40 guesses with the bonds half made, and refined the lowest, which it also tried at 24 other places. Another learned potential climbed from 32 copies of the lowest tops. DFT tried 3 of the lowest paths, and a lower one may exist. Moves between sites and conformers are taken to be faster than the step. One calculator jumped between all these structures, which is the likely cause of any warning on its trajectory's energy.", "known_errors": ["Against 15 barriers of small molecules on Ru, Rh, Ir and NiAl, derived from measurements (three are those of functionals that match molecular beams, one of them RPBE), the mean absolute error was 0.41 eV (46% of the mean size) in rev-vdW-DF2, 0.50 (55%) in r²SCAN+rVV10, 0.35 (39%) in optB88-vdW and 0.16 (18%) in RPBE. On average rev-vdW-DF2 put the 7 from the gas 0.56 eV (77%) too low, the 5 splittings on the surface 0.29 eV (31%) too low and the 3 recombinations 0.28 eV (22%) too high. In rev-vdW-DF2, 29 differences between them of over 0.2 eV (0.87 on average) were 58% off, and 86% had the right sign. So rev-vdW-DF2 missed our pass mark (0.2 eV and 25%, with differences under 50% off and 85% right in sign). RPBE met it. Trends between faces are barely tested. No measured case had a halogen, a precursor or a large ligand, or was on Mo or a silicide.", "A random 162 steps were searched again on PET-MAD alone, about three times as hard and from another seed. In rev-vdW-DF2 its top was over 0.1 eV lower (about 14% of a typical barrier) in 24, and that much higher in 11. Only 10 of the lower ones were converged saddles that lead to the products, and those were at most 0.5 eV lower.", "As a test of the program alone, VASP made r²SCAN+rVV10 single points on the same structures for 1099 steps of smaller fragments without spin. Its barriers differed from our DFT code's by a mean 0.004 eV (0.6% of their mean size), and by at most 0.03."], "outcome": "The top is a saddle that was converged on DFT's forces, with a negative curvature along its mode. DFT relaxations from its two sides gave the structures before and after it. Those could stop at 0.05 eV/Å, so either may be a shelf and no true minimum.", "top_above_the_reactants_eV": {"rev-vdW-DF2": 1.67, "r²SCAN+rVV10": 1.81, "optB88-vdW": 1.67, "RPBE": 1.68, "range": "0.14 eV, 8% of their mean size (0.14 eV without RPBE)"}, "reaction_energy_eV": {"rev-vdW-DF2": 0.75, "r²SCAN+rVV10": 0.64, "optB88-vdW": 0.84, "RPBE": 0.86, "range": "0.22 eV, 28% of their mean size (0.20 eV without RPBE)", "signs": "agree"}, "rates": {"about": "By transition-state theory, at kT/h over the highest in free energy of the top and the two sides, with no tunnelling, diffusion or count of equivalent paths. Where two fragments meet, a constant is per site, and is to be multiplied by both coverages. The adsorbate's atoms vibrate harmonically on a rigid slab, with imaginary modes and those under 50 cm⁻¹ raised to that, which understates the entropy of what is loosely bound.", "°C": [200, 300, 400], "forward": {"rev-vdW-DF2_zero_point_change_to_the_top_eV": -0.15, "rev-vdW-DF2_prefactor_over_the_top_at_300_°C_per_s": "5.8e+12", "log10_rate_constant_per_s": {"rev-vdW-DF2": [-3.5, -0.6, 1.4], "r²SCAN+rVV10": [-5.0, -1.8, 0.4], "optB88-vdW": [-3.5, -0.6, 1.4], "RPBE": [-3.6, -0.7, 1.4], "range": [1.5, 1.2, 1.0], "range_without_RPBE": [1.5, 1.2, 1.0]}}, "backward": {"rev-vdW-DF2_zero_point_change_to_the_top_eV": -0.05, "rev-vdW-DF2_prefactor_over_the_top_at_300_°C_per_s": "1.3e+13", "log10_rate_constant_per_s": {"rev-vdW-DF2": [3.8, 5.5, 6.7], "r²SCAN+rVV10": [1.2, 3.3, 4.8], "optB88-vdW": [4.8, 6.3, 7.3], "RPBE": [4.9, 6.4, 7.4], "range": [3.7, 3.1, 2.6], "range_without_RPBE": [3.6, 3.0, 2.5]}}}, "in_rev-vdW-DF2": {"apart": {"CH2*": "C to 1 Co and 1 Si", "CH*": "C to 2 Co and 2 Si", "H*": "H to 1 Co and 1 Si"}, "along_the_path": {"before": {"eV_against_the_top_on_the_structures_mesh": -1.69, "parting_C1–H3_Å": 1.1, "bonded": "C to 1 Co and 1 Si"}, "top": {"eV_against_the_top_on_the_structures_mesh": 0.0, "parting_C1–H3_Å": 1.86, "bonded": "C to 1 Co and 1 Si; H to 1 Si"}, "after": {"eV_against_the_top_on_the_structures_mesh": -0.36, "parting_C1–H3_Å": 2.85, "bonded": "C to 1 Co and 1 Si; H to 1 Si"}}, "at_the_top": {"bonds_to_the_slab_Å": {"C1–Co(s)": [1.85], "C1–Si(s)": [1.88], "H3–Si(s)": [1.58]}, "own_bonds_Å": {"C1–H2": 1.09}, "bader_charge_e": -1.36, "bader_charges_e": {"C1": -0.98, "H2": 0.08, "H3": -0.46}, "work_function_eV": {"clean": 5.15, "with_it": 4.93}, "d_band_centre_of_the_bonded_atoms_when_clean_eV": -1.26, "largest_move_of_a_slab_atom_Å": 0.24, "wavenumbers_cm-1": "767i 262 425 529 632 765 848 1711 3055", "structure_Å": "C1 0.00 0.00 1.07; H2 -0.13 0.46 2.06; H3 -1.47 -1.04 1.55; Co(s) -0.36 0.52 -0.67; Si(s) 1.51 -0.74 0.23; Si(s) -2.15 -0.73 0.16"}}, "run_times": ["a search for a fragment's poses with the learned potential PET-MAD (111 atoms): 165 s on 16 vCPUs (AMD EPYC).", "a search for a step's saddles with the learned potential PET-MAD (111 atoms): 1,718 s on 16 vCPUs (AMD EPYC).", "rev-vdW-DF2 search for a saddle and its ends in our DFT code, with the learned potential PET-MAD choosing the steps, 2 runs (111 atoms): 165 to 1,415 s each on 16 vCPUs (AMD EPYC).", "rev-vdW-DF2 relaxation of a slab in our DFT code (108 atoms): 32 s on 16 vCPUs (AMD EPYC).", "rev-vdW-DF2 single point on a slab in our DFT code, with a search for lower electronic states, 3 runs (108 to 111 atoms): 21 to 351 s each on 16 vCPUs (AMD EPYC).", "r²SCAN+rVV10 single point on a slab in our DFT code, with a search for lower electronic states, 2 runs (108 to 111 atoms): 135 to 203 s each on 16 vCPUs (AMD EPYC).", "optB88-vdW single point on a slab in our DFT code, with a search for lower electronic states, 2 runs (108 to 111 atoms): 38 to 75 s each on 16 vCPUs (AMD EPYC).", "RPBE single point on a slab in our DFT code, with a search for lower electronic states, 2 runs (108 to 111 atoms): 31 to 69 s each on 16 vCPUs (AMD EPYC).", "searches for saddles and their ends with a learned potential, and not DFT (111 atoms): 18 s on one shared H100.", "rev-vdW-DF2 force constants of an adsorbate by finite differences in our DFT code (111 atoms): 333 s on 16 vCPUs (AMD EPYC)."]}